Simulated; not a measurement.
{"film": "amorphous MgAl₂O₄", "guest": "V", "charge": "+2", "method": "Plane-wave PAW DFT in our DFT code, at Γ, in fixed periodic cells with one added atom of the guest. Many starts were proposed by a learned potential, and r²SCAN found every structure here, with a cutoff of 330 eV, coarse grids and a held total spin. Energies are single points at those structures, with a free spin and the program's search for lower electronic states, in r²SCAN, r²SCAN+rVV10 and PBEsol at 570 eV, and in HSE06 and DD-PBE0 at 510 eV. (The cutoffs are smooth, and the program's warnings quote their upper ends, 10% higher.) Another method may prefer another site, spin or path than r²SCAN's. DD-PBE0 is PBE0 with 1/ε∞ of exact exchange, here 0.36. A full shell with a wide gap was tested for a magnetic state only in r²SCAN. There is no spin–orbit coupling, and no thermal or zero-point term. A cell's highest filled and lowest empty Kohn–Sham levels are given where they lie at the guest, shifted for its images, which can put them outside the gap.", "cells": "The film is modelled by 6 periodic cells, with no surface, which were chosen from 8 for a low energy and a wide gap. First the learned potential PET-MAD-S 1.6 quenched them from the melt at a median rate of about 60 K/ps, with springs to keep hot anions from pairing. r²SCAN, in an earlier build of our DFT code, then aged each by keeping whichever of over 100 local disturbances lowered it, and r²SCAN+rVV10 relaxed it to zero stress. This record uses 2 of them.", "check_against_measurements": "This film and charge haven't been checked. In the method's main check, which it missed, singly charged ions' barriers in SiO₂ and As₂Se₃ were about a quarter too low. Six looser comparisons were from 56% too low to 31% too high, and four disputed or doubtful measurements were missed by factors of 2 to 9.", "known_errors": "Cells' barriers scatter by a median 21% of their mean. A missed chain leaves a barrier too high, and a missed site too low. Searched twice as hard from another seed, 11 barriers under 2.8 eV moved by a mean of 7% (37% at worst). Higher ones are usually too high: 11 moved by a mean of 12% (39% at worst), mostly downwards. The RPA, at r²SCAN's structures, differed from 113 full shells' barriers by a mean of 4%, and VASP's r²SCAN from 14 barriers by 1%. In cells four times as large, 9 barriers at charge +1 moved by a mean of 1.4%, and 3 other saddles weren't found again. Real films have rarer and deeper traps, and other defects, than a few small cells do.", "film_alone": {"atoms_in_a_cell": {"Al": 30, "Mg": 15, "O": 60}, "density_g_per_cm3": 3.11, "r²SCAN_permittivity_at_Γ_as_a_median_of_three_cells": {"static": 8.49, "optical": 2.79}, "gap_at_Γ_eV": {"r²SCAN": 4.29, "r²SCAN+rVV10": 4.22, "PBEsol": 3.54, "HSE06": 5.33, "DD-PBE0": 7.17}}, "definitions": "A cell's barrier is the highest top on the lowest chain of hops found that takes the guest from its lowest site to a site at least 10 Å away, and counts from the lowest site. The search, in r²SCAN, pulled the guest from the low sites in many directions, ran elastic bands between some of them, converged the saddles that mattered, and relaxed to both sides of each. The other methods were run only at the first site and r²SCAN's one or two highest tops, so they can miss their own highest. It's that atom's own barrier, with no field and no other defect. The charge is the whole cell's, and the barrier has no correction for its images. The film's strain energy is that of its atoms as they stand, with the guest taken away, over the untouched film. Its lasting change compares the last site with the first, each emptied and relaxed. Two of the film's atoms count as bonded up to 0.33 Å over their covalent radii's sum, unless both are Si, Ge, B or P and they share two or more N, O or C neighbours. A bond is listed as broken or made only if their distance also changes by over 0.5 Å, and a metal's contacts with metals, Si or Ge aren't listed.", "this_charge's_mean_energy_over_the_stablest_at_mid-gap_eV": {"r²SCAN": 0.0, "HSE06": 0.11}, "mean_barrier_eV": {"r²SCAN": 2.41, "r²SCAN+rVV10": 2.42, "PBEsol": 2.33, "HSE06": 2.34, "DD-PBE0": 2.33}, "methods_spread_percent_of_r²SCAN's": 4, "methods_agree_on_the_cells'_order": false, "rates": {"about": "log₁₀ of the rate a second of such a move, from each method's mean barrier, with an assumed prefactor of 10¹³ a second, no field, and the film and the charge unchanged. An error of 0.2 eV is 1.5 powers of ten at 400 °C.", "100 °C": {"r²SCAN": -19.5, "r²SCAN+rVV10": -19.7, "PBEsol": -18.5, "HSE06": -18.6, "DD-PBE0": -18.5, "r²SCAN's_slowest_and_fastest_cells": [-19.8, -19.2]}, "400 °C": {"r²SCAN": -5.0, "r²SCAN+rVV10": -5.1, "PBEsol": -4.4, "HSE06": -4.5, "DD-PBE0": -4.4, "r²SCAN's_slowest_and_fastest_cells": [-5.2, -4.9]}}, "by_cell": {"cell 1": {"search": "187 pulls and 10 bands met 95 sites and 11 converged saddles, in 6,085 force calls, of which the last 3,983 gained little or nothing.", "barrier_eV": {"r²SCAN": 2.43, "r²SCAN+rVV10": 2.46, "PBEsol": 2.45, "HSE06": 2.29, "DD-PBE0": 2.18, "r²SCAN in VASP 6.6.1": 2.41}, "r²SCAN": {"lowest_site": {"film's_bonds_changed": {"broken": {"Mg–O": 1}}, "neighbours_Å": "O 2.01, O 2.07, O 2.14, O 2.21, O 2.30, Al 2.54", "guest's_Bader_charge_e": 1.46, "cell's_moment_μB": 3.0, "guest's_Hirshfeld_moment_μB": 2.57, "highest_filled_level": {"over_the_film's_valence_edge_eV": 1.54, "share_on_the_guest": 0.81}, "film's_strain_energy_eV": 2.43, "atoms_within_3.6_Å_of_the_guest_xyz": "O -0.97 -0.85 1.54; O -1.75 -0.56 -0.96; O 0.38 2.10 -0.01; O 1.08 -0.48 -1.86; O 1.91 -0.37 1.22; Al 2.40 -0.63 -0.54; Al -0.99 2.54 -1.15; Al -2.22 -1.84 0.65; O 1.64 -2.43 -0.53; Mg 0.79 -1.69 2.34; Al -1.42 -0.29 -2.81; Al -3.07 0.58 -0.56; O 2.88 1.09 -0.99; Al -1.30 0.21 2.96; O -1.60 1.47 -2.41; O -2.45 2.13 -0.02; Al 2.14 2.49 -0.24; Al 0.77 -2.36 -2.25; Mg -0.17 3.12 1.66; Mg 1.91 1.26 -2.76"}, "highest_top": {"distance_from_the_lowest_site_Å": 5.6, "film's_bonds_changed_since_then": {"broken": {"Al–O": 2, "Mg–O": 4}, "made": {"Al–O": 3, "Mg–O": 3}}, "neighbours_Å": "O 2.02, O 2.05, O 2.22, O 2.39, O 2.51, O 2.69", "guest's_Bader_charge_e": 1.47, "cell's_moment_μB": 3.0, "guest's_Hirshfeld_moment_μB": 2.62, "highest_filled_level": {"over_the_film's_valence_edge_eV": 1.31, "share_on_the_guest": 0.8}, "lowest_empty_level": {"over_the_film's_valence_edge_eV": 3.24, "share_on_the_guest": 0.65}, "film's_strain_energy_eV": 4.07, "atoms_within_3.6_Å_of_the_guest_xyz": "O -0.68 -1.28 1.41; O -0.31 1.59 -1.27; O 0.32 -0.93 -1.99; O 0.92 1.09 1.91; O 1.42 -2.06 0.06; Mg 1.31 2.24 -0.40; O -2.29 1.33 0.47; Al -0.13 -2.66 0.41; Al -0.37 0.58 -2.71; Mg 0.81 -0.71 2.65; O 2.60 0.81 -1.12; O -2.49 -0.46 -1.75; Al 2.17 -0.58 -2.24; O -1.25 -2.84 -1.01; O -0.41 3.22 0.87; Al -1.61 2.96 -0.45; Al -2.37 -1.45 1.97; Al -0.16 2.42 2.40; Al -3.23 0.93 -0.98; Al -0.29 -2.56 -2.50"}, "hops": [{"top_eV": 1.19, "neighbours_at_the_top_Å": "O 1.98, O 2.04, O 2.05, O 2.33, O 2.76, O 2.78", "next_site_eV": 0.85, "neighbours_there_Å": "O 2.04, O 2.11, O 2.12, O 2.16, O 2.19, O 2.41, Al 2.44, Mg 2.65", "guest_moves_Å": 2.0, "film's_largest_move_Å": 0.7, "lesser_sites_passed": 2}, {"top_eV": 1.21, "neighbours_at_the_top_Å": "O 2.02, O 2.09, O 2.14, O 2.18, O 2.19, Al 2.45, O 2.50, Mg 2.58", "next_site_eV": 0.84, "neighbours_there_Å": "O 2.03, O 2.04, O 2.12, O 2.22, O 2.25, O 2.40, Mg 2.50, Al 2.58", "guest_moves_Å": 0.4, "film's_largest_move_Å": 1.2, "lesser_sites_passed": 1}, {"top_eV": 2.37, "neighbours_at_the_top_Å": "O 1.94, O 2.03, O 2.04, O 2.11, O 2.33, Al 2.45", "next_site_eV": 0.5, "neighbours_there_Å": "O 2.01, O 2.04, O 2.14, O 2.16, O 2.26, O 2.66", "guest_moves_Å": 3.1, "film's_largest_move_Å": 0.5, "lesser_sites_passed": 1}, {"top_eV": 2.43, "neighbours_at_the_top_Å": "O 2.02, O 2.05, O 2.22, O 2.39, O 2.51, O 2.69", "next_site_eV": 1.42, "neighbours_there_Å": "O 2.12, O 2.15, O 2.17, O 2.18, O 2.21, O 2.39, Mg 2.60", "guest_moves_Å": 2.4, "film's_largest_move_Å": 1.1, "lesser_sites_passed": 3}, {"top_eV": 2.09, "neighbours_at_the_top_Å": "O 2.04, O 2.07, O 2.18, O 2.30, Mg 2.60, O 2.67, Mg 2.79", "next_site_eV": 0.43, "neighbours_there_Å": "O 2.03, O 2.07, O 2.08, O 2.23, O 2.28, O 2.49", "guest_moves_Å": 2.7, "film's_largest_move_Å": 0.7, "lesser_sites_passed": 1}, {"top_eV": 1.01, "neighbours_at_the_top_Å": "O 1.98, O 2.07, O 2.09, O 2.12, O 2.19", "next_site_eV": 0.29, "neighbours_there_Å": "O 2.00, O 2.08, O 2.10, O 2.16, O 2.32, Al 2.54", "guest_moves_Å": 1.9, "film's_largest_move_Å": 1.3, "lesser_sites_passed": 3}], "film's_bonds_changed_at_the_end": {"broken": {"Mg–O": 1}, "made": {"Al–O": 1, "Mg–O": 2}}, "lasting_change_in_the_film_eV": 0.04}}, "cell 2": {"search": "5 paths that a learned potential proposed, 410 pulls and 22 bands met 158 sites and 43 converged saddles, in 15,040 force calls, of which the last 4,205 gained little or nothing. It had gone on from a lower site that was found after it first ended.", "barrier_eV": {"r²SCAN": 2.38, "r²SCAN+rVV10": 2.38, "PBEsol": 2.2, "HSE06": 2.39, "DD-PBE0": 2.48}, "r²SCAN": {"lowest_site": {"film's_bonds_changed": {"broken": {"Al–O": 2, "Mg–O": 8}, "made": {"Al–O": 3, "Mg–O": 5}}, "neighbours_Å": "O 2.04, O 2.11, O 2.21, O 2.24, O 2.30", "guest's_Bader_charge_e": 1.49, "cell's_moment_μB": 3.0, "guest's_Hirshfeld_moment_μB": 2.69, "highest_filled_level": {"over_the_film's_valence_edge_eV": 1.45, "share_on_the_guest": 0.85}, "film's_strain_energy_eV": 2.65, "atoms_within_3.6_Å_of_the_guest_xyz": "O 0.93 0.53 -1.74; O 1.80 -0.92 0.58; O -0.47 -1.97 -0.89; O 0.92 1.95 0.63; O -1.64 0.48 -1.54; Al 1.90 1.78 -0.95; Al -1.89 -1.29 -1.83; Mg 1.01 -1.59 -2.26; Al -0.34 0.86 -2.98; Al 1.66 -2.04 1.92; O -2.92 1.23 0.80; Al -0.15 -3.36 0.18; Mg 1.57 1.58 2.54; Al -2.93 1.48 -0.91; O 0.18 -2.90 1.83; O -0.31 1.00 3.30; Al 3.39 -0.14 0.73; O -0.65 -0.92 -3.38"}, "highest_top": {"distance_from_the_lowest_site_Å": 1.5, "film's_bonds_changed_since_then": {"broken": {"Al–O": 2, "Mg–O": 1}, "made": {"Al–O": 1, "Mg–O": 1}}, "neighbours_Å": "O 1.97, O 2.10, O 2.33, O 2.42, O 2.77", "guest's_Bader_charge_e": 1.46, "cell's_moment_μB": 3.0, "guest's_Hirshfeld_moment_μB": 2.67, "highest_filled_level": {"over_the_film's_valence_edge_eV": 1.44, "share_on_the_guest": 0.8}, "lowest_empty_level": {"over_the_film's_valence_edge_eV": 3.15, "share_on_the_guest": 0.42}, "film's_strain_energy_eV": 4.62, "atoms_within_3.6_Å_of_the_guest_xyz": "O -1.17 1.58 0.06; O 0.57 -1.24 -1.60; O 1.08 -1.77 1.08; O -1.97 -0.74 -1.19; Al -0.75 -0.45 -2.61; Mg -2.71 0.37 0.37; O 2.77 0.02 -0.12; Al 0.92 -2.61 -0.50; O -2.00 -0.04 2.13; Al 2.62 -0.99 1.27; O -0.81 1.31 -2.68; Al -1.67 2.21 -1.47; Al -0.92 1.07 3.08; O 2.01 1.42 -2.41; Mg 2.25 -0.59 -2.54; O -0.62 -3.41 -0.26; O 0.71 1.94 2.79"}, "hops": [{"top_eV": 1.34, "neighbours_at_the_top_Å": "O 1.98, O 2.08, O 2.23, O 2.32", "next_site_eV": 0.45, "neighbours_there_Å": "O 2.02, O 2.10, O 2.15, O 2.25, O 2.26", "guest_moves_Å": 0.2, "film's_largest_move_Å": 1.1, "lesser_sites_passed": 2}, {"top_eV": 2.38, "neighbours_at_the_top_Å": "O 1.97, O 2.10, O 2.33, O 2.42, O 2.77", "next_site_eV": 1.91, "neighbours_there_Å": "O 2.03, O 2.10, O 2.26, O 2.28, O 2.51, O 2.55", "guest_moves_Å": 2.4, "film's_largest_move_Å": 1.1}, {"top_eV": 2.26, "neighbours_at_the_top_Å": "O 2.03, O 2.19, O 2.24, O 2.26, O 2.31", "next_site_eV": 0.79, "neighbours_there_Å": "O 2.07, O 2.12, O 2.16, O 2.17, O 2.21", "guest_moves_Å": 0.5, "film's_largest_move_Å": 1.0}, {"top_eV": 2.12, "neighbours_at_the_top_Å": "O 1.95, O 1.96, O 2.25, O 2.28, Mg 2.68", "next_site_eV": 0.66, "neighbours_there_Å": "O 2.03, O 2.09, O 2.12, O 2.30, O 2.31, O 2.52", "guest_moves_Å": 2.8, "film's_largest_move_Å": 0.6}, {"top_eV": 2.11, "neighbours_at_the_top_Å": "O 1.95, O 2.03, O 2.10, O 2.45, O 2.49, O 2.64", "next_site_eV": 1.44, "neighbours_there_Å": "O 1.95, O 2.04, O 2.05, O 2.12, O 2.21, O 2.51", "guest_moves_Å": 2.5, "film's_largest_move_Å": 1.0, "lesser_sites_passed": 2}, {"top_eV": 2.36, "neighbours_at_the_top_Å": "O 2.01, O 2.04, O 2.12, O 2.18, O 2.42, O 2.73", "next_site_eV": 0.12, "neighbours_there_Å": "O 2.04, O 2.14, O 2.15, O 2.23, O 2.30", "guest_moves_Å": 5.3, "film's_largest_move_Å": 0.6, "lesser_sites_passed": 2}], "film's_bonds_changed_at_the_end": {"broken": {"Al–O": 1, "Mg–O": 1}, "made": {"Al–O": 2, "Mg–O": 2}}, "lasting_change_in_the_film_eV": -0.01}}}, "run_times": ["further relaxations at one charge, in r²SCAN at the searches' cutoff, in our DFT code, 2 runs (106 atoms): 104 to 117 s each on one H100.", "a stretch of the search for hops, in r²SCAN at the searches' cutoff, in our DFT code, 4 runs (106 atoms): 691 to 2,222 s each on one H100.", "single points in r²SCAN, with the search for lower states, in our DFT code, 9 runs (105 to 106 atoms): 42 to 652 s each on 8 vCPUs (AMD EPYC 9755).", "single points in r²SCAN, then r²SCAN+rVV10, then PBEsol, with the search for lower states, in our DFT code, 6 runs (106 atoms): 151 to 241 s each on 8 vCPUs (AMD EPYC 9755).", "single points in HSE06, then DD-PBE0, with the search for lower states, in our DFT code, 6 runs (106 atoms): 29 to 36 s each on one H100.", "relaxations of the film with the guest taken out, in r²SCAN at the searches' cutoff, in our DFT code, 3 runs (105 atoms): 154 to 415 s each on 4 vCPUs (AMD EPYC 9755).", "searches for saddles and their ends with a learned potential, and not DFT, 2 runs (106 atoms): 430 to 517 s each on one shared H100.", "saddles from proposed paths, in r²SCAN at the searches' cutoff, in our DFT code (106 atoms): 107 s on one H100.", "bands that could complete a lower chain, in r²SCAN at the searches' cutoff, in our DFT code (106 atoms): 154 s on one H100."]}